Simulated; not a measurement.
{"formula": "HfNiRhPd", "space_group": "Pmmm", "property": "Bader charges", "method": {"name": "r²SCAN, with Bader's analysis of the density", "program": "our DFT code", "known_error": "In our tests on over 100 crystals, our DFT code's and VASP's mean charges of an element differed by 0.01 e in the median, and by about 0.3 e at most, in perchlorates, where our DFT code's match a calculation with all the electrons."}, "notes": ["A Bader charge is not an oxidation state: in a salt it's usually smaller, and in an alloy it also counts how the atoms share the space.", "Our own script averages the atoms' charges, and gives any maximum of the density on a bond between two like atoms of a non-metal or metalloid to those atoms.", "Electrons between the atoms, as in an electride, count as an atom's unless the density has a maximum there.", "The values leave out spin–orbit coupling.", "The remaining notes are on the crystal's structure and ground state.", "r²SCAN can give a metal moments that are too large, or that the real one lacks, and can choose the wrong order."], "structure": {"cell": {"a": 3.795, "b": 3.831, "c": 4.002}, "sites": [["Hf", "1a", 0, 0, 0], ["Ni", "1g", 0, 0.5, 0.5], ["Rh", "1f", 0.5, 0.5, 0], ["Pd", "1d", 0.5, 0, 0.5]], "relaxed_in": "r²SCAN", "starting_structure": "a calculated one from the Alexandria database"}, "values": {"mean_charges_e": {"Hf": 1.75, "Ni": -0.23, "Rh": -0.79, "Pd": -0.72}, "mean_basin_volumes_Å3": {"Hf": 12.0, "Ni": 12.6, "Rh": 17.0, "Pd": 16.6}}, "ground_state": {"method": "r²SCAN", "program": "our DFT code", "energy_above_hull_meV_per_atom": 27, "magnetic_order": "ferromagnetic"}, "run_times": {"this_property": ["Our DFT code, r²SCAN single point with Bader charges (4 atoms, 3,920 k-points, spin-polarised): 57 s on 16 vCPUs (AMD EPYC)."]}}